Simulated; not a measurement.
{"series": "elimination from an adsorbed fragment, as the site's atoms change (reaction: GeCl₃* + H* → GeCl₂* + HCl(g); crystal: Si; face: (110); cover of the other sites: H; site: two bonded surface atoms)", "what_changes": "the site's atoms", "about": "These values are gathered from the members' own records, and the series may have further members that aren't given here. A pair of members is compared in the methods that have both. The methods disagree on it if two put it in opposite orders, each by more than any stated margin, and it's otherwise too close to tell if one is within that margin. Signs are counted likewise. A percentage is null where the mean size is within the margin. Agreement between methods doesn't show that they're right.", "quantities": [{"quantity": "the barrier from the lowest earlier minimum on the surface to the saddle, in eV", "methods_and_checks": ["Plane-wave PAW DFT on slabs in VASP 6.6.1, with no zero-point terms. A learned potential proposed the structures, r²SCAN+rVV10 converged them, and any other method is a single point on those. This sort of step hasn't been checked against measurements. Where 17 of our saddles' energies from the gas were set against experiments, mostly for small molecules on silicon and metals, r²SCAN+rVV10 was off by 0.38 eV on average (70% of their mean size), and too low in 16. On the same structures the error was 0.30 eV (55%) in rev-vdW-DF2, 0.28 eV (51%) in RPBE. These checks, and any counts of repeated searches, are from calculations in our DFT code, another code. On our DFT code's structures for 81 cases, VASP's barriers and energies differed from that code's by a mean 0.016 eV in r²SCAN+rVV10 (1.4% of their mean size), by 0.009 eV or less in HSE06-D3(BJ) and RPBE (under 1%), and by 0.031 eV in rev-vdW-DF2 (3%). In the 38 quickest of 64 cases that were repeated whole, r²SCAN+rVV10's values differed by a median 0.013 eV (1%). But three of those searches ended with another path or site, and had values up to fourfold, or 1.5 eV, apart. RPBE has no dispersion term, so can put a state that dispersion binds, as it does a large adsorbed molecule, far too high. The methods' agreement is therefore also counted without it. A value “on a cluster” is a hybrid's on the slab, corrected to the named method on a cluster that is cut from it, and so isn't independent of that hybrid's."], "members": [{"member": "at two bonded surface atoms (Ge–GeCl₃ and Ge–H)", "note": "Its own record lists a doubt. Its saddle is very loose, or another motion's.", "r²SCAN+rVV10": 2.04, "CCSD(T) on a cluster": 2.19, "HSE06-D3(BJ)": 1.98, "rev-vdW-DF2": 1.67, "RPBE": 1.52, "ωB97M-V on a cluster": 2.19}, {"member": "at two bonded surface atoms (Si–GeCl₃ and Si–H)", "note": "Its own record lists a doubt. Its saddle is very loose, or another motion's.", "r²SCAN+rVV10": 2.48, "CCSD(T) on a cluster": 2.66, "HSE06-D3(BJ)": 2.38, "rev-vdW-DF2": 2.18, "RPBE": 2.05, "ωB97M-V on a cluster": 2.62}], "agreement": {"margin": 0.03, "all methods but CCSD(T) on a cluster and RPBE and ωB97M-V on a cluster": {"on_each_member's_sign": {"agree": 2, "disagree": 0}, "on_each_pair's_order": {"agree": 1, "disagree": 0}}, "all methods": {"on_each_member's_sign": {"agree": 2, "disagree": 0}, "on_each_pair's_order": {"agree": 1, "disagree": 0}}, "HSE06-D3(BJ) against r²SCAN+rVV10": {"on_each_member's_sign": {"agree": 2, "disagree": 0}, "on_each_pair's_order": {"agree": 1, "disagree": 0}, "mean_difference": -0.08, "mean_absolute_difference_as_percent_of_the_mean_size": 3.5, "mean_absolute_difference_in_changes_between_members_as_percent_of_their_mean_size": 9.1}, "rev-vdW-DF2 against r²SCAN+rVV10": {"on_each_member's_sign": {"agree": 2, "disagree": 0}, "on_each_pair's_order": {"agree": 1, "disagree": 0}, "mean_difference": -0.335, "mean_absolute_difference_as_percent_of_the_mean_size": 14.8, "mean_absolute_difference_in_changes_between_members_as_percent_of_their_mean_size": 15.9}, "CCSD(T) on a cluster against r²SCAN+rVV10": {"on_each_member's_sign": {"agree": 2, "disagree": 0}, "on_each_pair's_order": {"agree": 1, "disagree": 0}, "mean_difference": 0.165, "mean_absolute_difference_as_percent_of_the_mean_size": 7.3, "mean_absolute_difference_in_changes_between_members_as_percent_of_their_mean_size": 6.8}, "RPBE against r²SCAN+rVV10": {"on_each_member's_sign": {"agree": 2, "disagree": 0}, "on_each_pair's_order": {"agree": 1, "disagree": 0}, "mean_difference": -0.475, "mean_absolute_difference_as_percent_of_the_mean_size": 21.0, "mean_absolute_difference_in_changes_between_members_as_percent_of_their_mean_size": 20.5}, "ωB97M-V on a cluster against r²SCAN+rVV10": {"on_each_member's_sign": {"agree": 2, "disagree": 0}, "on_each_pair's_order": {"agree": 1, "disagree": 0}, "mean_difference": 0.145, "mean_absolute_difference_as_percent_of_the_mean_size": 6.4, "mean_absolute_difference_in_changes_between_members_as_percent_of_their_mean_size": 2.3}}}, {"quantity": "the largest rise on the whole way from the reactants to the products, any desorption included, in eV", "methods_and_checks": ["Plane-wave PAW DFT on slabs in VASP 6.6.1, with no zero-point terms. A learned potential proposed the structures, r²SCAN+rVV10 converged them, and any other method is a single point on those. This sort of step hasn't been checked against measurements. Where 17 of our saddles' energies from the gas were set against experiments, mostly for small molecules on silicon and metals, r²SCAN+rVV10 was off by 0.38 eV on average (70% of their mean size), and too low in 16. On the same structures the error was 0.30 eV (55%) in rev-vdW-DF2, 0.28 eV (51%) in RPBE. These checks, and any counts of repeated searches, are from calculations in our DFT code, another code. On our DFT code's structures for 81 cases, VASP's barriers and energies differed from that code's by a mean 0.016 eV in r²SCAN+rVV10 (1.4% of their mean size), by 0.009 eV or less in HSE06-D3(BJ) and RPBE (under 1%), and by 0.031 eV in rev-vdW-DF2 (3%). In the 38 quickest of 64 cases that were repeated whole, r²SCAN+rVV10's values differed by a median 0.013 eV (1%). But three of those searches ended with another path or site, and had values up to fourfold, or 1.5 eV, apart. RPBE has no dispersion term, so can put a state that dispersion binds, as it does a large adsorbed molecule, far too high. The methods' agreement is therefore also counted without it. A value “on a cluster” is a hybrid's on the slab, corrected to the named method on a cluster that is cut from it, and so isn't independent of that hybrid's."], "members": [{"member": "at two bonded surface atoms (Ge–GeCl₃ and Ge–H)", "note": "Its own record lists a doubt.", "r²SCAN+rVV10": 2.06, "CCSD(T) on a cluster": 2.19, "HSE06-D3(BJ)": 2.08, "rev-vdW-DF2": 1.9, "RPBE": 1.52, "ωB97M-V on a cluster": 2.24}, {"member": "at two bonded surface atoms (Si–GeCl₃ and Si–H)", "note": "Its own record lists a doubt. Its saddle is very loose, or another motion's.", "r²SCAN+rVV10": 2.48, "CCSD(T) on a cluster": 2.66, "HSE06-D3(BJ)": 2.38, "rev-vdW-DF2": 2.18, "RPBE": 2.05, "ωB97M-V on a cluster": 2.62}], "agreement": {"margin": 0.03, "all methods but CCSD(T) on a cluster and RPBE and ωB97M-V on a cluster": {"on_each_member's_sign": {"agree": 2, "disagree": 0}, "on_each_pair's_order": {"agree": 1, "disagree": 0}}, "all methods": {"on_each_member's_sign": {"agree": 2, "disagree": 0}, "on_each_pair's_order": {"agree": 1, "disagree": 0}}, "HSE06-D3(BJ) against r²SCAN+rVV10": {"on_each_member's_sign": {"agree": 2, "disagree": 0}, "on_each_pair's_order": {"agree": 1, "disagree": 0}, "mean_difference": -0.04, "mean_absolute_difference_as_percent_of_the_mean_size": 2.6, "mean_absolute_difference_in_changes_between_members_as_percent_of_their_mean_size": 28.6}, "rev-vdW-DF2 against r²SCAN+rVV10": {"on_each_member's_sign": {"agree": 2, "disagree": 0}, "on_each_pair's_order": {"agree": 1, "disagree": 0}, "mean_difference": -0.23, "mean_absolute_difference_as_percent_of_the_mean_size": 10.1, "mean_absolute_difference_in_changes_between_members_as_percent_of_their_mean_size": 33.3}, "CCSD(T) on a cluster against r²SCAN+rVV10": {"on_each_member's_sign": {"agree": 2, "disagree": 0}, "on_each_pair's_order": {"agree": 1, "disagree": 0}, "mean_difference": 0.155, "mean_absolute_difference_as_percent_of_the_mean_size": 6.8, "mean_absolute_difference_in_changes_between_members_as_percent_of_their_mean_size": 11.9}, "RPBE against r²SCAN+rVV10": {"on_each_member's_sign": {"agree": 2, "disagree": 0}, "on_each_pair's_order": {"agree": 1, "disagree": 0}, "mean_difference": -0.485, "mean_absolute_difference_as_percent_of_the_mean_size": 21.4, "mean_absolute_difference_in_changes_between_members_as_percent_of_their_mean_size": 26.2}, "ωB97M-V on a cluster against r²SCAN+rVV10": {"on_each_member's_sign": {"agree": 2, "disagree": 0}, "on_each_pair's_order": {"agree": 1, "disagree": 0}, "mean_difference": 0.16, "mean_absolute_difference_as_percent_of_the_mean_size": 7.0, "mean_absolute_difference_in_changes_between_members_as_percent_of_their_mean_size": 9.5}}}, {"quantity": "the reaction energy, in eV", "methods_and_checks": ["Plane-wave PAW DFT on slabs in VASP 6.6.1, with no zero-point terms. A learned potential proposed the structures, r²SCAN+rVV10 converged them, and any other method is a single point on those. This sort of step hasn't been checked against measurements. Where 17 of our saddles' energies from the gas were set against experiments, mostly for small molecules on silicon and metals, r²SCAN+rVV10 was off by 0.38 eV on average (70% of their mean size), and too low in 16. On the same structures the error was 0.30 eV (55%) in rev-vdW-DF2, 0.28 eV (51%) in RPBE. These checks, and any counts of repeated searches, are from calculations in our DFT code, another code. On our DFT code's structures for 81 cases, VASP's barriers and energies differed from that code's by a mean 0.016 eV in r²SCAN+rVV10 (1.4% of their mean size), by 0.009 eV or less in HSE06-D3(BJ) and RPBE (under 1%), and by 0.031 eV in rev-vdW-DF2 (3%). In the 38 quickest of 64 cases that were repeated whole, r²SCAN+rVV10's values differed by a median 0.013 eV (1%). But three of those searches ended with another path or site, and had values up to fourfold, or 1.5 eV, apart. RPBE has no dispersion term, so can put a state that dispersion binds, as it does a large adsorbed molecule, far too high. The methods' agreement is therefore also counted without it. A value “on a cluster” is a hybrid's on the slab, corrected to the named method on a cluster that is cut from it, and so isn't independent of that hybrid's."], "members": [{"member": "at two bonded surface atoms (Ge–GeCl₃ and Ge–H)", "note": "Its own record lists a doubt.", "r²SCAN+rVV10": 2.06, "CCSD(T) on a cluster": 2.11, "HSE06-D3(BJ)": 2.08, "rev-vdW-DF2": 1.9, "RPBE": 1.44, "ωB97M-V on a cluster": 2.24}, {"member": "at two bonded surface atoms (Si–GeCl₃ and Si–H)", "note": "Its own record lists a doubt.", "r²SCAN+rVV10": 2.19, "CCSD(T) on a cluster": 2.26, "HSE06-D3(BJ)": 2.2, "rev-vdW-DF2": 2.06, "RPBE": 1.58, "ωB97M-V on a cluster": 2.35}], "agreement": {"margin": 0.03, "all methods but CCSD(T) on a cluster and RPBE and ωB97M-V on a cluster": {"on_each_member's_sign": {"agree": 2, "disagree": 0}, "on_each_pair's_order": {"agree": 1, "disagree": 0}}, "all methods": {"on_each_member's_sign": {"agree": 2, "disagree": 0}, "on_each_pair's_order": {"agree": 1, "disagree": 0}}, "HSE06-D3(BJ) against r²SCAN+rVV10": {"on_each_member's_sign": {"agree": 2, "disagree": 0}, "on_each_pair's_order": {"agree": 1, "disagree": 0}, "mean_difference": 0.015, "mean_absolute_difference_as_percent_of_the_mean_size": 0.7, "mean_absolute_difference_in_changes_between_members_as_percent_of_their_mean_size": 7.7}, "rev-vdW-DF2 against r²SCAN+rVV10": {"on_each_member's_sign": {"agree": 2, "disagree": 0}, "on_each_pair's_order": {"agree": 1, "disagree": 0}, "mean_difference": -0.145, "mean_absolute_difference_as_percent_of_the_mean_size": 6.8, "mean_absolute_difference_in_changes_between_members_as_percent_of_their_mean_size": 23.1}, "CCSD(T) on a cluster against r²SCAN+rVV10": {"on_each_member's_sign": {"agree": 2, "disagree": 0}, "on_each_pair's_order": {"agree": 1, "disagree": 0}, "mean_difference": 0.06, "mean_absolute_difference_as_percent_of_the_mean_size": 2.8, "mean_absolute_difference_in_changes_between_members_as_percent_of_their_mean_size": 15.4}, "RPBE against r²SCAN+rVV10": {"on_each_member's_sign": {"agree": 2, "disagree": 0}, "on_each_pair's_order": {"agree": 1, "disagree": 0}, "mean_difference": -0.615, "mean_absolute_difference_as_percent_of_the_mean_size": 28.9, "mean_absolute_difference_in_changes_between_members_as_percent_of_their_mean_size": 7.7}, "ωB97M-V on a cluster against r²SCAN+rVV10": {"on_each_member's_sign": {"agree": 2, "disagree": 0}, "on_each_pair's_order": {"agree": 1, "disagree": 0}, "mean_difference": 0.17, "mean_absolute_difference_as_percent_of_the_mean_size": 8.0, "mean_absolute_difference_in_changes_between_members_as_percent_of_their_mean_size": 15.4}}}]}